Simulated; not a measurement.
{"material": "amorphous Ba₄₅Zn₃₂Si₂₃ oxide", "nominal_atomic_percent": {"Ba": 20.18, "O": 55.16, "Si": 10.31, "Zn": 14.35}, "how_its_cells_were_made": "The learned potential PET-MAD-S 1.6 cooled 6 melts of about 98 atoms (starting temperature 3900 to 4300 K) at 86 to 94 K/ps, with its pressure corrected to DFT's, to 45% of their starting temperature, and then to 300 K in a few ps. VASP, in r²SCAN+rVV10 without spin, then relaxed each glass's atoms and volume at 0 K. Springs kept the hot anions from pairing. So fast a quench leaves more disorder than a real glass has, and the composition may really crystallise or unmix.", "cell": "Number 5 of 6. One cell's values scatter about the glass's.", "atoms_in_the_cell": {"Ba": 20, "O": 54, "Si": 10, "Zn": 14}, "structure": {"method": "A learned potential's quench, last relaxed in r²SCAN+rVV10 by our DFT code.", "cubic_cell_side_angstrom": 11.88, "positions_angstrom": {"Ba": [[7.7, 11.03, 5.77], [1.39, 11.42, 2.74], [2.49, 11.49, 10.89], [0.2, 4.47, 6.0], [3.3, 10.26, 6.42], [5.28, 11.21, 2.27], [11.8, 3.0, 10.18], [11.56, 2.59, 2.08], [5.7, 7.79, 4.02], [2.69, 5.41, 0.7], [9.02, 5.82, 3.45], [8.52, 8.23, 10.89], [8.85, 9.71, 2.25], [0.2, 8.67, 11.87], [5.46, 1.41, 8.45], [6.18, 5.9, 7.25], [5.92, 3.15, 3.2], [8.47, 3.08, 11.68], [11.28, 8.42, 7.44], [4.88, 8.13, 11.46]], "O": [[3.62, 1.3, 2.94], [6.72, 9.87, 0.46], [10.03, 10.06, 4.77], [7.05, 7.16, 1.77], [11.72, 11.1, 0.71], [10.82, 6.72, 10.5], [1.98, 4.58, 9.85], [11.16, 0.62, 4.51], [4.03, 9.71, 9.62], [6.87, 10.02, 3.67], [5.94, 2.91, 10.72], [11.13, 11.36, 6.92], [10.41, 3.76, 3.99], [4.85, 0.58, 11.27], [6.49, 1.63, 1.14], [4.51, 5.35, 9.28], [7.29, 3.17, 7.68], [3.09, 9.87, 1.08], [10.24, 1.34, 0.09], [6.68, 8.38, 8.89], [4.12, 2.8, 0.78], [1.29, 8.47, 2.45], [3.78, 7.45, 1.96], [11.67, 5.92, 8.03], [7.56, 4.57, 1.76], [3.33, 9.47, 3.71], [10.88, 4.24, 0.42], [7.36, 5.82, 11.26], [0.69, 9.57, 9.38], [0.41, 2.52, 7.59], [2.19, 3.56, 2.41], [5.47, 11.13, 7.03], [1.86, 1.41, 0.93], [9.99, 7.52, 1.37], [3.5, 3.14, 8.18], [2.11, 7.28, 10.71], [2.64, 5.45, 7.37], [4.16, 7.15, 6.03], [9.75, 10.75, 10.85], [8.89, 9.66, 8.03], [9.22, 1.32, 8.52], [2.32, 0.09, 8.13], [9.67, 3.01, 6.64], [7.82, 1.77, 4.66], [0.76, 10.22, 5.09], [1.51, 6.85, 5.38], [7.32, 8.24, 6.28], [9.4, 3.88, 9.21], [6.96, 11.47, 9.43], [5.24, 5.43, 0.66], [8.76, 7.01, 8.14], [11.84, 0.4, 10.13], [2.18, 8.11, 7.5], [6.98, 4.93, 4.94]], "Si": [[3.15, 4.63, 8.73], [8.85, 2.86, 8.07], [2.68, 6.89, 6.55], [7.91, 8.37, 7.78], [10.86, 11.83, 11.4], [5.36, 1.98, 0.04], [2.92, 2.25, 1.82], [11.2, 11.02, 5.28], [6.82, 5.79, 0.96], [2.91, 8.76, 2.27]], "Zn": [[10.86, 1.36, 7.27], [5.66, 4.81, 10.68], [0.82, 6.28, 9.64], [10.45, 6.0, 0.43], [9.98, 5.75, 8.97], [2.13, 1.88, 7.83], [9.72, 2.09, 4.63], [7.71, 3.38, 5.71], [0.53, 11.26, 8.53], [2.44, 8.64, 9.34], [8.85, 11.29, 9.19], [1.33, 8.46, 4.38], [5.67, 10.06, 8.62], [6.45, 11.23, 11.17]]}}, "density": {"method": "The volume that VASP's r²SCAN+rVV10 gave after the learned potential's quench.", "known_error": "It was 4% from the measured density (root mean square) in 45 oxide glasses and dense films.", "g_per_cm3": 4.76}, "thermal_conductivity": {"method": "Calculated by the harmonic theory of Allen and Feldman, in r²SCAN+rVV10 without spin, by our plane-wave PAW DFT code. That relaxed the cell's atoms again at its volume, to 0.003 eV/Å, and found its force constants by perturbation theory, at 500 eV and Γ. They were interpolated to 4×4×4 wavevectors, with the long-ranged forces of the Born charges. A mode's diffusivity sums its couplings to the others by the heat flux, and we gave that sum's delta function a Gaussian's standard deviation of 0.84 meV, which is four spacings of the lower half of the modes. The modes have Bose–Einstein statistics, and the structure is frozen at every temperature. Anharmonicity, the long free paths of sound waves, any electrons' heat and a film's interfaces are left out.", "known_error": "It usually reads low, and it failed its check on films. For about 55 bulk oxide glasses at room temperature, it gave a median 0.8 of the measured value, and 0.65 to 1.1 for eight in ten. About a quarter of those were measured as diffusivities, which we multiplied by our own heat capacities. For 19 oxide and nitride films the median was 0.8 too, but that range was 0.5 to 1.6, and it predicted the changes between one laboratory's films no better than assuming none. In–Zn and In–Ga–Zn oxides read 0.45 to 0.75, and no oxide of Hf or Zr could be checked. Other temperatures are nearly unchecked, and the cold values can be much lower still, as Si₃N₄'s was at 100 K.", "at_300_k_w_per_m_k": 0.416, "along_x_y_and_z_at_300_k_w_per_m_k": [0.413, 0.45, 0.386], "by_temperature_w_per_m_k": {"100 K": 0.291, "150 K": 0.346, "200 K": 0.38, "250 K": 0.401, "300 K": 0.416, "400 K": 0.436, "500 K": 0.447, "600 K": 0.454}}, "dielectric_response": {"method": "Perturbation theory in r²SCAN+rVV10 by our DFT code, on a shifted 2×2×2 mesh, with the ions' part from the harmonic modes at Γ. One soft mode can dominate that part in a cell.", "known_error": "These weren't themselves checked against measurements. In 356 oxide cells both constants were a median 2% above those of a method in VASP, whose static constant erred by about 25% against measured oxides. That one was 1.6 to 1.8 times too high for five of nine films with much La or Zr, and only 0.4 to 0.6 of the four highest measured constants, those of Nb₂O₅, SrTa₂O₆, LaLuO₃ and a bismuth borate.", "electronic_dielectric_constant": 3.16, "static_dielectric_constant": 11.4, "mean_born_charges_e": {"Ba": 2.63, "O": -1.99, "Si": 2.91, "Zn": 1.84}}, "run_times": ["r²SCAN+rVV10 relaxation, perturbation theory with a field and Allen–Feldman sums in our DFT code (98 atoms): 641 s on 16 vCPUs (AMD EPYC)."]}